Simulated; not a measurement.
{"material": "amorphous SiO₂/largely crystalline HfO₂ with an oxide layer of 75% Nb and 25% Ta", "family": "dipole layers between amorphous silica and largely crystalline hafnia", "design": {"dopant": "Ta", "codopant": "Nb", "share": 75}, "added_cations_1e14_per_cm2": {"Nb": 5.44, "Ta": 1.81}, "method": "Learned potentials made this structure. NEP89 quenched the two films, and PET-MAD relaxed them, and then, with every mass set to 25 u, melted the middle of the stack at 5000 K, held it at 3200 K for 4.5 ps, cooled it to 1400 K in 9 ps and then to 100 K, and relaxed it. r²SCAN at 500 eV (PAW, Γ point, dipole correction) then relaxed it for up to 12 steps, towards 0.12 eV/Å. Atoms tagged 0 stayed where the potentials put them, and those tagged 2 moved as one body. The undoped stacks' and crystalline oxides' values were calculated beforehand in the DFT code, with the same PAW files. A threshold shift is the vacuum step of a blank, which is the same stack with a layer of HfO₂, less this stack's.", "check_against_measurements": "This method missed its check: for six elements, differences between mean shifts were 0.32 V off, where 0.25 was allowed and predicting no change gives 0.44. That supports a large change's direction, and not its size. The other quantities are unchecked. No measured shift was compared for Nb.", "limits": "There is no silicon channel, gate metal or fixed charge, and the layer was put at the interface by hand. The potentials have no explicit long-range electrostatics. PET-MAD's energies favour large dipoles more than r²SCAN's do, so it probably exaggerates differences between layers. The slab's free faces can set its gap. The melt's height is fixed by an assumed volume for each oxide, which the added thickness mostly repeats.", "note": "This is one small glass. Its step scatters from glass to glass by 0.6 to 1.2 V, depending on the layer, so only the mean of many is a prediction. A state's shares are as the DFT code divides it among the atoms, and another division would give other shares.", "zero_of_the_shifts": "The blank only adds HfO₂ to HfO₂, which should shift nothing, yet its vacuum step lies 0.26 ± 0.05 V from that of the stack with no layer, for an unknown cause. So the zero of these shifts is unsure by about that much, and those from the blank were mostly more negative than the measured ones.", "threshold_shift_of_all_cells_V": {"mean": -0.292, "standard_error": 0.065, "cells": 128, "mean_from_the_stack_with_no_layer": -0.027}, "r2SCAN": {"vacuum_step_hafnia_less_silica_eV": -1.311, "slab_gap_eV": 3.331, "highest_filled_state_shares": {"Si": 0.0, "O": 0.95, "Hf": 0.04, "Ta": 0.0, "Nb": 0.0}, "lowest_empty_state_shares": {"Si": 0.0, "O": 0.3, "Hf": 0.03, "Ta": 0.01, "Nb": 0.65}, "threshold_shift_V": -0.169, "largest_force_left_eV_per_angstrom": 0.089, "dopants": {"Nb": {"effective_coordination_number": 4.81, "oxygen_bond_angstrom": 1.923, "share_of_its_oxygens_on_Si": 0.15, "share_of_its_oxygens_on_Hf": 0.62}, "Ta": {"effective_coordination_number": 5.1, "oxygen_bond_angstrom": 1.941, "share_of_its_oxygens_on_Si": 0.45, "share_of_its_oxygens_on_Hf": 0.27}}, "Si_O_Si_bridges": 43, "oxygens_on_one_Si": 10, "O_O_bonds": 0}, "structure_from_the_learned_potentials": {"cell_angstrom": [10.5, 10.5, 30.0], "elements": "Si O Si O O O O O O Si O O Si O O O Si O O O Si O O O Si O O O O O Si O Si Si Si Si Si Si O O O O O Si Si O O O Si O O Si O Si Si O O Si O Si O O O O Si O O O O O Si O O Hf O O O O O O O O Hf Hf O Hf O O Hf O O O O O O O O O Hf Hf Hf Hf Hf Hf Hf O Hf O O O O O Hf Hf Hf Hf O O O Hf O O O Hf O O O Hf O O O O O Hf Hf O O O O Hf O Hf O O O O O O O O O Ta O O Nb Nb O Nb O O Nb Nb O Nb Ta O O O O O O O", "tags": "0010100110000100011111110000010100001110001101101101011001100100011011102112212211121121212121122212121112211112112122112222112222121221121212211111111111111111111111111111", "positions_angstrom": [[4.132, 8.754, 6.006], [2.688, 8.373, 5.305], [9.651, 8.714, 12.825], [7.721, 10.191, 6.368], [8.126, 8.726, 12.265], [3.812, 10.216, 6.614], [1.936, 1.716, 6.125], [4.042, 2.865, 10.201], [4.425, 0.061, 10.071], [5.612, 3.394, 6.718], [0.353, 2.418, 8.215], [10.269, 0.332, 6.721], [8.254, 7.881, 8.542], [9.321, 2.948, 10.358], [8.756, 3.938, 7.977], [3.432, 5.638, 8.425], [9.342, 2.672, 8.808], [9.398, 3.465, 16.485], [2.053, 6.057, 12.68], [4.127, 1.368, 12.824], [4.198, 9.101, 10.784], [6.149, 4.792, 10.426], [9.924, 1.28, 14.941], [1.449, 6.338, 10.096], [0.407, 1.832, 6.676], [3.043, 1.366, 8.394], [9.001, 9.326, 8.525], [4.945, 4.82, 6.295], [0.233, 7.231, 5.626], [0.051, 7.686, 11.905], [9.237, 6.753, 6.064], [3.462, 7.978, 9.864], [8.638, 3.799, 6.35], [2.546, 6.866, 9.05], [3.883, 5.871, 6.87], [1.753, 7.31, 6.152], [0.848, 6.303, 11.6], [6.721, 4.952, 11.952], [2.257, 1.148, 10.999], [9.83, 2.774, 5.849], [2.514, 5.866, 5.974], [5.71, 3.415, 8.322], [10.236, 2.506, 12.706], [10.07, 4.94, 16.214], [7.04, 8.724, 6.148], [8.09, 4.142, 12.317], [9.007, 6.123, 15.934], [8.46, 1.379, 8.33], [5.578, 3.346, 9.935], [10.053, 10.283, 12.674], [4.424, 7.41, 6.894], [7.1, 7.848, 11.406], [5.634, 8.903, 5.344], [9.544, 3.64, 11.794], [0.06, 1.103, 13.468], [9.16, 6.843, 7.687], [8.917, 5.226, 5.637], [3.448, 1.375, 9.918], [5.681, 8.584, 11.184], [3.354, 1.25, 6.826], [6.888, 8.104, 7.67], [7.847, 7.419, 10.019], [7.098, 3.296, 6.053], [4.581, 2.198, 6.314], [8.854, 0.055, 7.48], [0.583, 4.842, 14.907], [3.264, 9.484, 12.106], [1.863, 7.658, 7.771], [10.429, 4.978, 11.677], [3.126, 6.751, 15.363], [2.78, 0.521, 12.42], [8.114, 7.74, 5.402], [9.139, 1.478, 24.641], [6.202, 8.695, 18.509], [5.177, 1.501, 20.327], [6.33, 1.475, 24.691], [9.14, 4.98, 24.639], [8.389, 8.456, 21.012], [1.4, 3.226, 22.88], [3.895, 8.476, 24.642], [7.5, 8.053, 17.18], [8.247, 4.903, 21.145], [0.842, 9.556, 17.723], [10.434, 10.225, 24.268], [7.77, 1.485, 21.008], [4.044, 3.189, 20.577], [3.89, 1.483, 24.637], [7.722, 9.45, 15.091], [7.767, 1.477, 23.168], [0.798, 1.295, 17.55], [3.931, 6.726, 22.682], [0.244, 3.493, 19.601], [9.146, 8.478, 24.642], [5.334, 0.076, 18.192], [2.864, 5.066, 20.991], [3.887, 4.98, 24.643], [6.329, 4.976, 24.693], [3.925, 3.233, 22.682], [6.786, 1.468, 18.914], [5.184, 6.727, 24.268], [4.072, 6.484, 17.156], [2.518, 4.978, 23.166], [9.057, 3.072, 20.556], [9.065, 6.618, 20.529], [3.972, 6.895, 20.513], [6.65, 3.227, 22.879], [10.437, 6.727, 24.264], [2.864, 6.649, 18.793], [2.77, 10.4, 18.743], [5.233, 8.696, 20.366], [5.052, 10.358, 15.337], [9.176, 3.226, 22.685], [1.558, 5.0, 19.076], [1.209, 1.622, 19.594], [7.767, 4.977, 23.168], [3.928, 10.24, 20.472], [9.179, 10.225, 22.684], [1.08, 4.977, 24.69], [5.698, 5.227, 16.849], [9.087, 10.365, 20.53], [1.08, 1.476, 24.695], [6.336, 8.478, 24.694], [6.653, 10.226, 22.876], [5.179, 3.227, 24.266], [6.852, 6.506, 12.269], [5.46, 2.93, 17.916], [6.655, 6.728, 22.882], [5.187, 10.225, 24.266], [1.403, 10.227, 22.88], [3.93, 10.224, 22.685], [0.32, 9.976, 19.602], [9.18, 6.728, 22.682], [2.656, 3.128, 19.18], [2.522, 8.478, 23.168], [2.516, 1.477, 23.169], [2.683, 1.4, 21.059], [5.34, 4.674, 20.143], [1.406, 6.729, 22.874], [7.56, 3.436, 19.119], [10.43, 3.226, 24.268], [0.371, 6.228, 20.114], [7.771, 8.477, 23.169], [1.086, 8.475, 24.691], [2.822, 8.485, 21.031], [9.84, 8.213, 14.347], [3.47, 1.711, 16.512], [9.608, 10.016, 16.81], [5.646, 2.529, 14.96], [7.107, 1.138, 13.379], [7.502, 1.288, 16.755], [3.435, 3.958, 14.516], [5.702, 2.334, 12.941], [0.021, 7.815, 17.315], [0.546, 5.203, 17.442], [6.802, 0.468, 15.158], [3.816, 10.314, 16.843], [2.26, 9.568, 16.263], [2.325, 5.375, 14.438], [4.57, 8.471, 17.17], [5.398, 6.748, 18.868], [4.43, 3.28, 16.362], [9.553, 1.587, 16.836], [9.044, 1.528, 18.795], [6.499, 4.958, 18.617], [9.053, 8.08, 16.134], [5.612, 4.236, 12.89], [1.681, 0.835, 13.547], [6.281, 2.338, 11.05], [7.533, 10.068, 19.208], [3.194, 4.605, 17.019], [10.363, 1.492, 21.069], [7.926, 6.104, 18.892]]}, "structure_after_r2SCAN": {"cell_angstrom": [10.5, 10.5, 30.0], "elements": "Si O Si O O O O O O Si O O Si O O O Si O O O Si O O O Si O O O O O Si O Si Si Si Si Si Si O O O O O Si Si O O O Si O O Si O Si Si O O Si O Si O O O O Si O O O O O Si O O Hf O O O O O O O O Hf Hf O Hf O O Hf O O O O O O O O O Hf Hf Hf Hf Hf Hf Hf O Hf O O O O O Hf Hf Hf Hf O O O Hf O O O Hf O O O Hf O O O O O Hf Hf O O O O Hf O Hf O O O O O O O O O Ta O O Nb Nb O Nb O O Nb Nb O Nb Ta O O O O O O O", "tags": "0010100110000100011111110000010100001110001101101101011001100100011011102112212211121121212121122212121112211112112122112222112222121221121212211111111111111111111111111111", "positions_angstrom": [[4.132, 8.754, 6.006], [2.688, 8.373, 5.305], [9.702, 8.562, 12.774], [7.721, 10.191, 6.368], [8.17, 8.624, 12.243], [3.812, 10.216, 6.614], [1.936, 1.716, 6.125], [4.063, 2.82, 10.215], [4.431, 0.016, 10.06], [5.612, 3.394, 6.718], [0.353, 2.418, 8.215], [10.269, 0.332, 6.721], [8.254, 7.881, 8.542], [9.294, 2.888, 10.36], [8.756, 3.938, 7.977], [3.432, 5.638, 8.425], [9.342, 2.672, 8.808], [9.449, 3.164, 16.442], [2.112, 5.879, 12.651], [4.155, 1.288, 12.805], [4.212, 9.063, 10.79], [6.166, 4.729, 10.46], [9.844, 1.013, 14.868], [1.474, 6.262, 10.076], [0.407, 1.832, 6.676], [3.043, 1.366, 8.394], [9.001, 9.326, 8.525], [4.945, 4.82, 6.295], [0.233, 7.231, 5.626], [0.082, 7.525, 11.865], [9.237, 6.753, 6.064], [3.463, 7.96, 9.866], [8.638, 3.799, 6.35], [2.546, 6.866, 9.05], [3.883, 5.871, 6.87], [1.753, 7.31, 6.152], [0.903, 6.158, 11.584], [6.749, 4.871, 11.982], [2.271, 1.103, 10.996], [9.83, 2.774, 5.849], [2.514, 5.866, 5.974], [5.71, 3.415, 8.322], [10.201, 2.354, 12.691], [10.125, 4.634, 16.153], [7.04, 8.724, 6.148], [8.127, 4.072, 12.341], [9.075, 5.824, 15.829], [8.46, 1.379, 8.33], [5.598, 3.298, 9.935], [10.157, 10.112, 12.6], [4.424, 7.41, 6.894], [7.106, 7.775, 11.403], [5.634, 8.903, 5.344], [9.559, 3.534, 11.803], [0.058, 0.946, 13.426], [9.16, 6.843, 7.687], [8.917, 5.226, 5.637], [3.461, 1.337, 9.915], [5.688, 8.529, 11.202], [3.354, 1.25, 6.826], [6.888, 8.104, 7.67], [7.833, 7.378, 10.0], [7.098, 3.296, 6.053], [4.581, 2.198, 6.314], [8.854, 0.055, 7.48], [0.648, 4.529, 14.854], [3.274, 9.434, 12.105], [1.863, 7.658, 7.771], [10.49, 4.831, 11.664], [3.131, 6.457, 15.35], [2.79, 0.47, 12.414], [8.114, 7.74, 5.402], [9.178, 1.112, 24.585], [6.258, 8.346, 18.476], [5.217, 1.167, 20.305], [6.369, 1.109, 24.636], [9.179, 4.614, 24.583], [8.408, 8.09, 20.932], [1.439, 2.86, 22.824], [3.934, 8.11, 24.586], [7.57, 7.749, 17.142], [8.282, 4.545, 21.09], [0.888, 9.25, 17.631], [10.473, 9.858, 24.212], [7.82, 1.125, 20.955], [4.071, 2.844, 20.526], [3.929, 1.116, 24.581], [7.72, 9.14, 15.026], [7.806, 1.111, 23.112], [0.825, 0.998, 17.487], [3.97, 6.359, 22.627], [0.283, 3.146, 19.551], [9.185, 8.112, 24.586], [5.329, -0.285, 18.224], [2.887, 4.709, 20.936], [3.926, 4.614, 24.587], [6.368, 4.61, 24.637], [3.964, 2.867, 22.626], [6.808, 1.132, 18.881], [5.223, 6.36, 24.212], [4.11, 6.156, 17.112], [2.558, 4.612, 23.11], [9.098, 2.72, 20.505], [9.094, 6.253, 20.47], [4.008, 6.552, 20.465], [6.689, 2.861, 22.823], [10.476, 6.361, 24.208], [2.911, 6.302, 18.746], [2.793, 10.046, 18.676], [5.274, 8.336, 20.326], [5.121, 10.095, 15.291], [9.215, 2.859, 22.629], [1.586, 4.661, 19.032], [1.252, 1.278, 19.536], [7.806, 4.611, 23.112], [3.98, 9.896, 20.395], [9.218, 9.859, 22.628], [1.12, 4.611, 24.634], [5.722, 4.883, 16.799], [9.126, 10.003, 20.473], [1.119, 1.11, 24.64], [6.375, 8.112, 24.638], [6.692, 9.86, 22.82], [5.219, 2.861, 24.21], [6.859, 6.434, 12.275], [5.489, 2.606, 17.891], [6.694, 6.362, 22.826], [5.226, 9.859, 24.21], [1.442, 9.861, 22.824], [3.969, 9.857, 22.629], [0.331, 9.639, 19.507], [9.219, 6.362, 22.626], [2.698, 2.782, 19.12], [2.562, 8.112, 23.112], [2.555, 1.111, 23.113], [2.722, 1.038, 20.997], [5.367, 4.331, 20.105], [1.445, 6.362, 22.818], [7.579, 3.082, 19.094], [10.469, 2.859, 24.212], [0.404, 5.895, 20.066], [7.811, 8.111, 23.113], [1.126, 8.109, 24.635], [2.864, 8.135, 20.968], [9.884, 8.029, 14.285], [3.561, 1.375, 16.496], [9.663, 9.717, 16.705], [5.718, 2.298, 14.941], [7.118, 0.938, 13.304], [7.521, 0.953, 16.707], [3.503, 3.69, 14.466], [5.76, 2.206, 12.918], [0.079, 7.511, 17.22], [0.574, 4.904, 17.401], [6.866, 0.193, 15.063], [3.884, 9.969, 16.794], [2.324, 9.256, 16.184], [2.378, 5.101, 14.378], [4.659, 8.13, 17.098], [5.448, 6.396, 18.824], [4.465, 2.976, 16.322], [9.566, 1.277, 16.802], [9.066, 1.206, 18.735], [6.521, 4.606, 18.573], [9.097, 7.777, 16.055], [5.678, 4.12, 12.936], [1.69, 0.777, 13.544], [6.314, 2.267, 11.019], [7.572, 9.738, 19.15], [3.216, 4.282, 16.968], [10.403, 1.131, 21.002], [7.972, 5.732, 18.818]]}, "run_times": ["melt and quench of 2 cells with the learned potential PET-MAD, 64 runs (172 atoms): 2,526 to 6,703 s each on 4 vCPUs (AMD EPYC, Intel Xeon).", "r²SCAN relaxation, 128 runs (172 atoms): 105 to 1,336 s each on 16 vCPUs (AMD EPYC, Intel Xeon).", "HSE06 single point, 4 runs (172 atoms): 536 to 884 s each on 16 vCPUs (AMD EPYC)."]}